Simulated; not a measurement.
{"formula": "Zr2AlC", "space_group": "R-3m", "property": "optical response and colour of a metal", "method": {"name": "r²SCAN", "program": "dft", "known_error": "In our tests on 21 metals, its reflectance near 633 nm missed the measured one by 4 percentage points in the median, but by 19 to 28 in copper, TiN and AuAl₂, and in an earlier test by 38 in VN."}, "notes": ["The spectrum is that of independent particles, without local fields or spin–orbit coupling. The free electrons' damping isn't calculated, but taken as 0.1 eV. The transitions between bands are smeared by 0.1 eV, and their lifetimes, which would smooth peaks and dips, are left out.", "A reflectance is a flat surface's at normal incidence, and the colour is that of its mirror reflection in daylight. They and ε are means over polarisations. The film is free-standing and has that mean ε, and the sunlight is AM1.5G. The sphere is far smaller than the wavelength, and a value for a range is a mean over photon energy.", "The lowest plasmon is taken as the first energy at which ε₁ rises through zero with an ε₂ under 2, or under 5 if that zero is sharp. The strongest peak of energy loss can lie far higher. Over 8 eV ε₁ often grazes zero, so the plasmon can be many eV wide, and another zero could have counted. Its energy hasn't been tested against measurement."], "caution": "The crystal's structure or ground state is in some doubt; see the notes after the results.", "structure": {"cell": {"a": 3.316, "c": 21.796}, "sites": [["Zr", "6c", 0, 0, 0.2249], ["Al", "3a", 0, 0, 0], ["C", "3b", 0, 0, 0.5]], "relaxed_in": "r²SCAN", "starting_structure": "a calculated one from the Alexandria database"}, "values": {"unscreened_plasma_energy_of_free_electrons_eV": 3.98, "least_unscreened_plasma_energy_over_polarisations_eV": 2.3, "polarisation_of_plasmon_and_onset": "across c", "lowest_plasmon_eV": 16.79, "interband_onset_eV": null, "reflectance_percent": {"450 nm": 47, "550 nm": 48, "633 nm": 50, "650 nm": 50}, "permittivity_at_633_nm": {"ε1": 4.0, "ε2": 19}, "interband_ε2": {"0.5 eV": 21, "0.75 eV": 26, "1 eV": 26, "1.25 eV": 21, "1.5 eV": 19, "2 eV": 19, "3 eV": 16, "5 eV": 10}, "colour_CIELAB": {"L*": 75, "a*": 2, "b*": 1, "C*": 2}, "sunlight_absorbed_by_an_opaque_piece_percent": 48, "daylight_through_a_10_nm_film_percent": 26, "width_of_hyperbolic_range_eV": 0.0, "absorption_of_a_small_sphere_in_water_um2_per_um3": {"400 to 700 nm": 13, "700 to 1350 nm": 5.5}, "mean_interband_ε2_from_800_to_2500_nm": 23}, "ground_state": {"method": "r²SCAN", "program": "dft", "energy_above_hull_meV_per_atom": 74, "magnetic_order": "none"}, "notes_on_the_results": {"notes": ["The free electrons' plasma energy is 3.98 eV (4.6 across c and 2.3 along c). The plasmon is given for light polarised across c, where the crystal conducts best. That polarisation's ε₁ first rises through zero at 0.99 eV, but with an ε₂ of 28 that is too damped to count as a plasmon. The lowest zero that is sharp, or has little loss, is the plasmon at 16.79 eV.", "Up to 8 eV, the mean ε₂ of the transitions between bands has local peaks of 26 at 0.8 eV, 10 at 5.0 eV and 7.9 at 6.7 eV. For light polarised across c, the ε₂ of the transitions between bands is already over 1 at 0.3 eV, the lowest energy that is looked at, so no onset is given. A clear window, in which it stays under 1 just above the plasmon, is looked for only where the plasmon lies under 5 eV.", "At 633 nm, depending on the polarisation, it reflects 48% across c and 53% along c, a contrast of 5 points.", "Between 0.5 and 5 eV, a small sphere of it in water absorbs with its most prominent peak at 4.29 eV, where its cross-section for each volume is 53 μm² per μm³ and ε is −1.1 + 7.2i. The sphere's plasmon needs ε₁ near −3.5 and a small ε₂.", "From 5.62 eV to 6.64 eV, ε₁ is negative for one polarisation and positive for another, and that is the widest of several such stretches. But to count as hyperbolic it has to be larger in size than ε₂ in both, and no such range is 0.05 eV wide. Within that stretch it comes nearest at 5.72 eV, where ε is −1.7 + 5.8i across c and 1.7 + 5.5i along c.", "The remaining notes are on the crystal's structure and ground state.", "Another structure of this formula, one from the Materials Project in space group P6_3/mmc, lies 26 meV per atom below the crystal."]}, "run_times": {"this_property": ["r²SCAN single point with independent-particle optics (4 atoms, 1,024 k-points, 32 empty bands): 9.9 min on 4 vCPUs (AMD EPYC)."]}}